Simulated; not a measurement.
{"formula": "Hf4C2Se", "space_group": "R-3m", "property": "electric field gradients and quadrupole couplings", "method": {"name": "r²SCAN", "program": "dft", "known_error": "In our tests on 74 crystals, none a known magnet or with a U, 83 quadrupole couplings lay typically 10% from the measured ones, but small ones can be far off, and in four salts with nearly degenerate d orbitals Fe's Mössbauer splittings were mostly 1.6 to 3 times too large."}, "notes": ["The gradients are for atoms at rest. Vzz is the tensor's principal value of largest size. A coupling is the size of eQVzz/h, for the isotope's tabulated quadrupole moment Q (Stone, IAEA, INDC(NDS)-0833, 2021). A site's number counts its element's sites in the structure's order.", "Spin–orbit coupling is left out, which can move the gradients at and beside Hf. In our tests it moved some heavy elements' by next to nothing, and Bi's in Bi₂Se₃ by over half.", "The gradients are those of the magnetic state, whose order, uneven filling of the orbitals or slight distortion can give a site a gradient or an asymmetry that the structure's symmetry forbids. Where it makes a site's atoms differ, the largest is given. An NQR line leaves out the hyperfine field of that order, which would split it."], "caution": "Some of these results are doubtful; see the notes after them.", "values": {"sites": {"Hf1": {"Vzz_1e21_V_per_m2": -2.05, "asymmetry": 0.0, "Vzz_axis": "along c", "isotope": "177Hf", "quadrupole_coupling_size_MHz": 167, "highest_NQR_line_MHz": 35.9}, "Hf2": {"Vzz_1e21_V_per_m2": 9.16, "asymmetry": 0.0, "Vzz_axis": "along c", "isotope": "177Hf", "quadrupole_coupling_size_MHz": 747, "highest_NQR_line_MHz": 160}, "C": {"Vzz_1e21_V_per_m2": 0.12, "asymmetry": 0.0}, "Se": {"Vzz_1e21_V_per_m2": 10.7, "asymmetry": 0.0}}}, "structure": {"cell": {"a": 3.374, "c": 34.455}, "sites": [["Hf", "6c", 0, 0, 0.1278], ["Hf", "6c", 0, 0, 0.2759], ["C", "6c", 0, 0, 0.4235], ["Se", "3a", 0, 0, 0]], "relaxed_in": "r²SCAN", "starting_structure": "a guess, made by putting other elements into a known structure and scaling its cell"}, "ground_state": {"method": "r²SCAN", "program": "dft", "energy_above_hull_meV_per_atom": 51, "magnetic_order": "ferromagnetic", "kind_of_order_is_decided_in_this_method": false}, "notes_on_the_results": {"notes": ["At C and Se, a coarser mesh of k-points may change the gradient by up to a quarter, or by 0.04 × 10²¹ V/m² where it is small.", "The remaining notes are on the crystal's structure and ground state.", "The magnetic order is undecided, since the lowest states are too close to rank with confidence. DFT often gives a metal weak moments that the real one lacks, so this one's may not be real."]}, "run_times": {"this_property": ["r²SCAN single point with electric field gradients, 2 runs (7 atoms, spin-polarised): 50 s (2,000 k-points) and 84 s (3,456 k-points) on 16 vCPUs (AMD EPYC)."]}}